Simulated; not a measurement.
{"formula": "Sr2MgWO6", "space_group": "I4/m", "property": "surface energy and band edges", "of": {"face": "(0 0 1)", "terminations": ["Sr2O2, with MgWO4 at 1.99 Å beneath it as cut", "MgWO4, with Sr2O2 at 1.99 Å beneath it as cut"]}, "method": {"name": "r²SCAN on a slab, with HSE06 for the band edges that are marked so", "program": "dft", "known_error": "In our tests on ten faces, ionisation energies were on average 0.4 eV off in HSE06 and 0.8 in r²SCAN, and up to 1.1 and 1.7 too low (MgO), and seven faces' affinities 0.3 and 0.4 eV off on average, and up to 0.9 and 1.2; the surface energy is untested."}, "notes": ["The band edges are the crystal's own, and leave out the face's states in the gap, which either side may hold.", "The cut breaks 25.8 Sr–O (2.61 to 3.01 Å), 3.2 Mg–O (2.06 Å) and 3.2 W–O (1.92 Å) bonds per nm², for the two new faces together.", "The slab's two sides differ, so its energy and stress are their means, and any pair of numbers is in the order of the terminations.", "The slab is bare and stoichiometric. A learned potential (PET-OMat) chose its cut and starting positions, from which r²SCAN relaxed it, with its middle held. A reconstruction may have been missed.", "The values leave out spin–orbit coupling.", "The remaining notes are on the crystal's structure and ground state.", "In a wide-gap oxide of Ti, V, Nb, Ta, Mo or W, the gap in r²SCAN is typically 0 to 15% below the measured edge of absorption, by our tests."], "values": {"mean_surface_energy_J_per_m2": 1.33, "ionisation_energy_eV": [4.77, 6.36], "electron_affinity_eV": [1.32, 2.91], "ionisation_energy_hse06_eV": [5.44, 7.04], "electron_affinity_hse06_eV": [0.96, 2.56], "filled_surface_states_above_valence_top_eV": 0.83, "mean_tensile_surface_stress_averaged_over_directions_N_per_m": 1.7, "outer_atoms_move_out_from_slab_middle_A": [{"O": 0.04, "Sr": -0.12}, {"O": -0.03, "Mg": -0.01, "W": -0.2}]}, "structure": {"cell": {"a": 5.57, "c": 7.971}, "sites": [["Sr", "4d", 0, 0.5, 0.25], ["Mg", "2a", 0, 0, 0], ["W", "2b", 0, 0, 0.5], ["O", "4e", 0, 0, 0.259], ["O", "8h", 0.2238, 0.2946, 0]], "relaxed_in": "r²SCAN", "starting_structure": "a calculated one from the Materials Project", "slab": {"atoms": 50, "thickness_A": 19.9, "surface_cell": {"a": 5.57, "b": 5.57, "gamma": 90.0}}}, "ground_state": {"method": "r²SCAN", "program": "dft", "energy_above_hull_meV_per_atom": 0, "magnetic_order": "none"}, "notes_on_the_results": {"notes": ["Another cut of this face gives 1.45 J/m²."]}, "run_times": {"this_property": ["The learned potential PET-OMat, first guess at the structure, which DFT may not use (10 atoms): 9 s on 4 vCPUs (Intel Xeon).", "The learned potential PET-OMat, screening and relaxations of candidate slabs, 3 runs (at most 128 atoms): from 61 s (1 face) to 12 min (12 faces) on 16 vCPUs, summing to 16 min.", "r²SCAN relaxation in a fixed cell, 8 runs (cell with vacuum): from 12 s (30 atoms, 9 k-points, 6 steps) to 59 s (100 atoms, 6 k-points, 8 steps) on 16 vCPUs (AMD EPYC), summing to 3.5 min.", "r²SCAN single point, 9 runs: from 5 s (20 atoms, 72 k-points) to 62 s (100 atoms, 12 k-points, cell with vacuum) on 16 vCPUs (AMD EPYC), summing to 3.7 min.", "r²SCAN single point, 7 runs: from 5 s (10 atoms, 108 k-points) to 39 s (30 atoms, 16 k-points, cell with vacuum) on 4 vCPUs (AMD EPYC), summing to 2.6 min.", "r²SCAN single point with band energies, 4 runs (cell with vacuum): from 36 s (50 atoms, 16 k-points, bands at 20 k-points) to 1.9 min (100 atoms, 12 k-points, bands at 22 k-points) on 16 vCPUs (AMD EPYC), summing to 5.1 min.", "r²SCAN single point with band energies (10 atoms, 4×4×4 k-mesh, bands at 1 k-point): 7 s on 4 vCPUs (AMD EPYC).", "HSE06 single point with band energies (10 atoms, 4×4×4 k-mesh, bands at 5 k-points): 10 s on 16 vCPUs (AMD EPYC 9R45).", "HSE06 single point, 4 runs (cell with vacuum): from 1.9 min (30 atoms, 9 k-points) to 28 min (60 atoms, 6 k-points) on 16 vCPUs (AMD EPYC), summing to 39 min.", "Together these used 18 vCPU-hours.", "These runs were for 4 cuts of its faces together."]}}